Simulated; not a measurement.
{"formula": "La2YCu2Al7", "space_group": "R-3m", "property": "plasma frequency and Fermi velocity", "method": {"name": "r²SCAN", "program": "The DFT code and BoltzTraP2 26.3.1", "known_error": "In our tests on 28 metals, its plasma frequencies missed the measured ones by 13% in the median and were mostly too high, most of all in the magnets Fe and FeSn, at 1.7 and 2.6 times the measured."}, "notes": ["BoltzTraP2 interpolated the bands from 266 irreducible k-points. The sums over the Fermi surface are at 300 K, without spin–orbit coupling. The plasma frequency is Drude's, unscreened. All electrons are taken to have one mean free path λ, which isn't calculated. Correlations that make electrons heavier are left out."], "structure": {"cell": {"a": 5.577, "c": 25.97}, "sites": [["La", "6c", 0, 0, 0.1428], ["Y", "3a", 0, 0, 0], ["Cu", "6c", 0, 0, 0.3354], ["Al", "3b", 0, 0, 0.5], ["Al", "18h", 0.1644, 0.8356, 0.2583]], "relaxed_in": "r²SCAN", "starting_structure": "a calculated one from the Open Quantum Materials Database"}, "values": {"plasma_frequency_eV": 3.48, "rms_fermi_velocity_1e5_m_per_s": 4.81, "resistivity_times_mean_free_path_1e-16_ohm_m2": 22.0, "lowest_plasma_frequency_eV": 3.02, "highest_plasma_frequency_eV": 3.69, "resistivity_times_mean_free_path_along_best_axis_1e-16_ohm_m2": 19.7, "resistivity_times_mean_free_path_along_worst_axis_1e-16_ohm_m2": 28.7}, "ground_state": {"method": "r²SCAN", "program": "dft", "energy_above_hull_meV_per_atom": 35, "magnetic_order": "none"}, "notes_on_the_results": {"notes": ["The plasma frequency is 3.69 eV in the ab plane and 3.02 along c, with a root mean square of 3.48. On their own k-mesh, these sums have 0.39 states per eV and atom at the Fermi level.", "The resistivity times λ is 19.7 × 10⁻¹⁶ Ω m² in the ab plane and 28.7 along c, with a harmonic mean of 22.0."]}, "run_times": {"this_property": ["r²SCAN single point with band energies (12 atoms, 196 k-points, bands at 42 k-points): 25 s on 4 vCPUs (Intel Xeon).", "r²SCAN single point with band energies, 4 runs (12 atoms, 196 k-points): from 11 s (bands at 320 k-points) to 18 s (bands at 98 k-points) on 16 vCPUs, summing to 56 s.", "BoltzTraP2, band interpolation and Boltzmann transport, 3 runs (12 atoms, 5 bands): from 5 s (42 irreducible k-points) to 8 s (266 irreducible k-points) on 4 vCPUs (Intel Xeon), summing to 18 s.", "Together these used 18 vCPU-minutes."]}}